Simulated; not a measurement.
{"formula": "Pd2CuSn", "space_group": "Pmma", "property": "Bader charges", "method": {"name": "r²SCAN, with Bader's analysis of the density", "program": "our DFT code", "known_error": "In our tests on over 100 crystals, our DFT code's and VASP's mean charges of an element differed by 0.01 e in the median, and by about 0.3 e at most, in perchlorates, where our DFT code's match a calculation with all the electrons."}, "notes": ["Sites are numbered by element in the order of the structure's list, and are given only where an element's atoms differ by 0.05 e or more.", "A Bader charge is not an oxidation state: in a salt it's usually smaller, and in an alloy it also counts how the atoms share the space.", "Our own script averages the atoms' charges, and gives any maximum of the density on a bond between two like atoms of a non-metal or metalloid to those atoms.", "Electrons between the atoms, as in an electride, count as an atom's unless the density has a maximum there.", "The values leave out spin–orbit coupling."], "structure": {"cell": {"a": 7.859, "b": 3.924, "c": 7.983}, "sites": [["Pd", "2e", 0.25, 0, 0.0026], ["Pd", "2f", 0.25, 0.5, 0.261], ["Pd", "4i", 0.0134, 0, 0.7383], ["Cu", "2e", 0.25, 0, 0.4953], ["Cu", "2f", 0.25, 0.5, 0.7466], ["Sn", "2b", 0, 0.5, 0], ["Sn", "2d", 0, 0.5, 0.5]], "relaxed_in": "r²SCAN", "starting_structure": "a calculated one from the Materials Cloud three-dimensional crystals database, as copied in the data set Massive Atomic Diversity"}, "values": {"mean_charges_e": {"Pd": -0.39, "Cu": 0.1, "Sn": 0.69}, "charges_of_unlike_sites_e": {"Sn1": 0.73, "Sn2": 0.66}, "mean_basin_volumes_Å3": {"Pd": 16.6, "Cu": 12.2, "Sn": 16.1}}, "ground_state": {"method": "r²SCAN", "program": "our DFT code", "energy_above_hull_meV_per_atom": 73, "magnetic_order": "none"}, "notes_on_the_results": {"notes": ["The remaining notes are on the crystal's structure and ground state.", "Another structure of this formula, one from Alexandria in space group Pmmn, lies 63 meV per atom below the crystal."]}, "run_times": {"this_property": ["Our DFT code, r²SCAN single point with Bader charges (16 atoms, 350 k-points): 25 s on 16 vCPUs (AMD EPYC)."]}}